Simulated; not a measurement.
{"formula": "AgScP2S6", "space_group": "P-31c", "property": "point defect", "of": {"defect": "Se on S's site"}, "method": {"name": "HSE06 supercell at one k-point, with the atoms held where r²SCAN+rVV10 left them after a search in PBEsol, and corrected for its size", "program": "VASP 6.6.1, with our DFT code for the band gap and the permittivities, and pydefect 0.10.1 for the correction", "known_error": "This sort of defect wasn't checked systematically, but donors' levels deeper than 0.1 eV were 0.3 eV from measured ones on average, and anion vacancies' 0.5 eV."}, "notes": ["Charges from +2 to −2 were calculated, in a supercell of 60 atoms whose images lie 10.7 Å apart. There, at one mean-value k-point, away from Γ, VASP relaxed 13 defect structures with PBEsol, and then, with r²SCAN+rVV10, the best at each charge that the defect held. A relaxation stops, often at its first step in the second functional, once it is predicted to gain under 4 meV more in the first or 8 meV in the second, and that gain is counted. One that runs out of steps may have up to 50 meV left. The size correction (after Kumagai and Oba) uses a static permittivity of 5.4 to 12.4 by axis.", "An electron that might trap itself beside it wasn't sought.", "The remaining notes are on the crystal's structure and ground state.", "r²SCAN+rVV10 puts Cu's and Ag's filled d levels too high, so such a compound's gap is typically 0.6 to 1.1 eV too narrow, and can close."], "caution": "Some of these results are doubtful; see the notes after them.", "values": {"stable_charges": null, "transition_levels": null}, "structure": {"cell": {"a": 6.163, "c": 12.914}, "sites": [["Ag", "2c", "1/3", "2/3", 0.25], ["Sc", "2a", 0, 0, 0.25], ["P", "4f", "1/3", "2/3", 0.6644], ["S", "12i", 0.0303, 0.3383, 0.6209]], "relaxed_in": "r²SCAN+rVV10", "starting_structure": "a measured one from the Crystallography Open Database"}, "ground_state": {"method": "r²SCAN+rVV10", "program": "our DFT code", "energy_above_hull_meV_per_atom": 0, "magnetic_order": "none"}, "notes_on_the_results": {"notes": ["VASP then ran HSE06 on three of the defect's structures and on the perfect cell, with the atoms held. Those are the states that were stable in r²SCAN or might become so, and the hybrid hasn't tested any other charge. The valence-band top is the perfect cell's highest level, moved by r²SCAN's step from its k-point to the true top, and the gap of 3.0 eV is HSE06's by our DFT code.", "Its levels in HSE06 aren't settled, since the study in r²SCAN, with self-interaction taken out, traps a hole on it, and the hybrid binds it less than that study does, and by under 0.6 eV if at all, on a structure from that study.", "Counting from the valence-band top, the study from r²SCAN+rVV10's energies, in the same gap, has (+1/0) at 0.32 eV. That study's energy at a charge of +1 isn't plain r²SCAN's, whose self-interaction tends to spread a carrier. The trapped hole's energy is taken from its orbital, as calculated in the same structure without that carrier. Not all of that study's levels are settled.", "These further numbers aren't settled. By HSE06's own states, at +1, 0 and −2, (+1/0) lies 0.07 eV above the valence-band top."]}, "run_times": {"this_property": ["Our DFT code, r²SCAN single point, 2 runs (20 atoms): 9 s (32 k-points) and 14 s (108 k-points) on 4 vCPUs (AMD EPYC).", "Our DFT code, r²SCAN single point with band energies, 3 runs (20 atoms, 32 k-points): from 7 s (bands at 31 k-points) to 9 s (bands at 26 k-points) on 16 vCPUs (AMD EPYC), summing to 24 s.", "Our DFT code, r²SCAN single point with band energies (20 atoms, 75 k-points, bands at 4 k-points): 10 s on 4 vCPUs (AMD EPYC).", "Our DFT code, HSE06 single point with band energies (20 atoms, 32 k-points, bands at 4 k-points): 1.7 min on 16 vCPUs (AMD EPYC).", "Our DFT code, r²SCAN DFPT Γ-point phonons, permittivity and Born charges with their ground state (20 atoms, 48 k-points, further k-points of its own for the field's response): 64 s on 16 vCPUs (AMD EPYC).", "pydefect, finite-size charge corrections, 31 runs: 2 to 8 s each on 4 vCPUs (AMD EPYC), summing to 1.9 min.", "Its runs, timed or not, include those on the perfect crystal, and the semilocal search for the defect's structures."]}}